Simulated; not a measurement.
{"formula": "Ba2InGa4Sn3", "space_group": "P-4m2", "property": "relaxed structure and formation energy", "method": {"name": "r²SCAN", "program": "dft", "known_error": "On alloys and other crystals with few anions or none in our tests, it missed measured formation enthalpies by 0.05 eV per atom and volumes by 1.5% on average. Its competing phases and elements may have used any of our builds. Put on one zero, their energies agreed within 0.13 meV per atom in nine of ten, but about one magnetic run in fifty ended in another state."}, "notes": ["A learned potential took the relaxation's first steps, and DFT finished it. No distortion of lower symmetry was looked for, except any that an order of spins or orbitals brings, so the crystal may be unstable against one.", "The values with spin–orbit coupling rest on a further run, with no atom moved. All the others leave it out.", "The hull is built from a list of measured and predicted phases of these elements, in the same method. Most of those were relaxed by a learned potential and then loosely by DFT, which in a few left the potential's cell as it was.", "The states at the Fermi level are averaged over about 0.1 eV.", "A label such as Ga1 counts that element's sites, in the structure's order.", "Our list of phases has no other structure of this formula, so none was compared.", "r²SCAN puts grey tin, the reference for Sn, about 0.1 eV per atom too far below white tin, the metal (against the real difference in Mehl et al., arXiv:2010.07168). So a metal's formation energy can be about 0.1 eV too high for each Sn atom, as our fit to measured intermetallics also finds, with a wide scatter. That changes its energy above the hull only where elemental Sn is a competing phase."], "values": {"formation_energy_eV_per_atom": -0.444, "energy_above_hull_meV_per_atom": 31, "cohesive_energy_eV_per_atom": 3.2, "band_gap_eV": 0.0, "states_at_fermi_level_per_eV_per_atom": 0.28, "unenhanced_sommerfeld_coefficient_mJ_per_K2_per_mol_of_atoms": 0.65, "density_g_per_cm3": 6.27, "volume_Å3_per_atom": 27.12, "magnetic_order": "none", "formation_energy_with_spin_orbit_eV_per_atom": -0.444, "band_gap_with_spin_orbit_eV": 0.0, "states_at_fermi_level_with_spin_orbit_per_eV_per_atom": 0.28, "dimensions_of_bonding": 3, "is_polar": false, "nearest_neighbours_Å": {"Ga–Sn": 2.72, "In–Ga": 2.85, "Ba–Ga": 3.62}, "neighbours": {"Ba": "9 Ga (4 at 3.62, 4 at 3.84 and 1 at 4.05 Å), 2 In at 3.72 Å and 7 Sn (2 at 3.72, 4 at 3.80 and 1 at 3.88 Å)", "In": "4 Ga at 2.85 Å, 4 Sn at 3.57 Å and 4 Ba at 3.72 Å", "Ga1 and Ga2": "4 Sn at 2.83 Å, 4 Ga at 3.57 Å and 4 Ba at 3.62 Å", "Ga3": "3 Sn (1 at 2.72 and 2 at 2.85 Å), 2 In at 2.85 Å and 5 Ba (4 at 3.84 and 1 at 4.05 Å)", "Sn1": "4 Ga at 2.85 Å, 4 In at 3.57 Å and 4 Ba at 3.72 Å", "Sn2": "5 Ga (1 at 2.72 and 4 at 2.83 Å) and 5 Ba (4 at 3.80 and 1 at 3.88 Å)"}, "lowest_mixture_of_other_formulas": [{"formula": "BaGa4", "space_group": "I4/mmm", "share_of_atoms": 0.5, "formation_energy_eV_per_atom": -0.509, "structure_is_from": "the Materials Project"}, {"formula": "BaSn2", "space_group": "P-3m1", "share_of_atoms": 0.225, "formation_energy_eV_per_atom": -0.696, "structure_is_from": "the Materials Project"}, {"formula": "Sn", "share_of_atoms": 0.15}, {"formula": "BaIn4", "space_group": "I4/mmm", "share_of_atoms": 0.125, "formation_energy_eV_per_atom": -0.513, "structure_is_from": "the Materials Project"}], "energy_above_that_mixture_meV_per_atom": 31}, "structure": {"cell": {"a": 5.047, "c": 10.648}, "sites": [["Ba", "2g", 0, 0.5, 0.2561], ["In", "1a", 0, 0, 0], ["Ga", "1c", 0.5, 0.5, 0.5], ["Ga", "1d", 0, 0, 0.5], ["Ga", "2g", 0, 0.5, 0.876], ["Sn", "1b", 0.5, 0.5, 0], ["Sn", "2g", 0, 0.5, 0.6203]], "relaxed_in": "r²SCAN", "before_relaxation": {"source": "a calculated one from the Alexandria database", "space_group": "P-4m2", "cell": {"a": 5.109, "c": 10.709}, "sites": [["Ba", "2g", 0, 0.5, 0.2551], ["In", "1a", 0, 0, 0], ["Ga", "1c", 0.5, 0.5, 0.5], ["Ga", "1d", 0, 0, 0.5], ["Ga", "2g", 0, 0.5, 0.8776], ["Sn", "1b", 0.5, 0.5, 0], ["Sn", "2g", 0, 0.5, 0.6207]]}}, "notes_on_the_results": {"notes": ["The formation energy is relative to bcc Ba, tetragonal In, α-Ga and grey Sn.", "No lower state came from starting with parallel or opposed spins."]}, "run_times": {"relaxation_and_ground_state": ["The learned potential PET-MAD, first guess at the structure, which DFT may not use (10 atoms): 14 s on 4 vCPUs (AMD EPYC).", "r²SCAN single point, 7 runs (10 atoms): from 11 s (128 k-points, light settings) to 27 s (384 k-points) on 4 vCPUs (AMD EPYC), summing to 2.1 min.", "r²SCAN single point, 2 runs (20 atoms, spin-polarised, light settings): 14 s (64 k-points) and 18 s (75 k-points) on 16 vCPUs (AMD EPYC).", "r²SCAN relaxation (10 atoms, 144 k-points, 5 steps): 11 s on 16 vCPUs (AMD EPYC).", "r²SCAN single point with band energies (10 atoms, 192 k-points, bands at 108 k-points): 14 s on 16 vCPUs (AMD EPYC).", "r²SCAN single point with density of states (10 atoms, 64 k-points, 512-point k-mesh for the density of states): 27 s on 4 vCPUs (AMD EPYC).", "r²SCAN+SOC single point with density of states (10 atoms, 64 k-points, 512-point k-mesh for the density of states): 26 s on 16 vCPUs (AMD EPYC).", "Together these used 33 vCPU-minutes."]}}